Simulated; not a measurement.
{"formula": "Co7Ga3", "space_group": "C2/m", "property": "Bader charges", "method": {"name": "r²SCAN, with Bader's analysis of the density", "program": "our DFT code", "known_error": "In our tests on over 100 crystals, our DFT code's and VASP's mean charges of an element differed by 0.01 e in the median, and by about 0.3 e at most, in perchlorates, where our DFT code's match a calculation with all the electrons."}, "notes": ["Sites are numbered by element in the order of the structure's list, and are given only where an element's atoms differ by 0.05 e or more.", "A Bader charge is not an oxidation state: in a salt it's usually smaller, and in an alloy it also counts how the atoms share the space.", "Our own script averages the atoms' charges, and gives any maximum of the density on a bond between two like atoms of a non-metal or metalloid to those atoms.", "Electrons between the atoms, as in an electride, count as an atom's unless the density has a maximum there.", "The remaining notes are on the crystal's structure and ground state.", "r²SCAN puts the magnetic metals Cr, Fe and Co too low in energy beside many of their compounds, so one that has been made can seem unstable, most of all where that element is among its competing phases.", "r²SCAN can give a metal moments that are too large, or that the real one lacks, and can choose the wrong order."], "structure": {"cell": {"a": 12.112, "b": 4.021, "c": 4.935, "beta": 105.97}, "sites": [["Co", "2a", 0, 0, 0], ["Co", "4i", 0.2001, 0, 0.8031], ["Co", "4i", 0.4024, 0, 0.6057], ["Co", "4i", 0.4003, 0, 0.1009], ["Ga", "2c", 0, 0, 0.5], ["Ga", "4i", 0.2014, 0, 0.2941]], "relaxed_in": "r²SCAN", "starting_structure": "a calculated one from the Alexandria database"}, "values": {"mean_charges_e": {"Co": -0.1, "Ga": 0.24}, "charges_of_unlike_sites_e": {"Co1": -0.13, "Co2": -0.21, "Co3": -0.19, "Co4": 0.11}, "mean_basin_volumes_Å3": {"Co": 11.5, "Ga": 11.7}}, "ground_state": {"method": "r²SCAN", "program": "our DFT code", "energy_above_hull_meV_per_atom": 4, "magnetic_order": "ferromagnetic"}, "run_times": {"this_property": ["Our DFT code, r²SCAN single point with Bader charges (10 atoms, 800 k-points, spin-polarised): 1.9 min on 16 vCPUs (AMD EPYC)."]}}